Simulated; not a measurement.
{"formula": "NiZrF6", "space_group": "R-3", "property": "magnetic ground state among collinear orders", "method": {"name": "r²SCAN+U (U = 2.4 eV on Ni)", "program": "dft", "known_error": "On oxides and halides with a U in our tests, it told rightly whether a magnet has a net moment or is an antiferromagnet in 158 of 184, missed measured ordered moments by 0.3 μB on average, and gave an order to 10 of 11 that really have none. Its competing phases and elements may have used one too. Put on one zero, their energies agreed within 0.13 meV per atom in nine of ten, but about one magnetic run in fifty ended in another state."}, "notes": ["The moments are spins alone, and a site's is that within a sphere whose radius is about 0.4 of its atom's shortest bond.", "In our tests on five chlorides and bromides, the gap in r²SCAN with a U was up to 1.5 eV too narrow. We have tested no fluoride, whose gap may be several eV too narrow."], "caution": "Some of these results are doubtful; see the notes after them.", "structure": {"cell": {"a": 5.345, "c": 13.961}, "sites": [["Ni", "3a", 0, 0, 0], ["Zr", "3b", 0, 0, 0.5], ["F", "18f", 0.0022, 0.4003, 0.7499]], "relaxed_in": "r²SCAN+U (U = 2.4 eV on Ni)", "starting_structure": "a guess, made by putting other elements into another crystal's structure, and relaxing or resizing it with learned potentials"}, "values": {"magnetic_order": "antiferromagnetic", "kind_of_order_is_decided_in_this_method": true, "net_moment_μB_per_formula_unit": 0.0, "site_moments_μB": {"Ni": [1.77, -1.77]}, "list_of_orders": [{"order": "the ground state's order (spins opposed in 2/3 of the Ni–Ni pairs at 5.34 Å and 1/3 at 5.58 Å)", "energy_meV_per_magnetic_atom": -1.4}, {"order": "spins opposed in none of the Ni–Ni pairs at 5.34 Å and all at 5.58 Å", "energy_meV_per_magnetic_atom": -1.3}, {"order": "spins opposed in 2/3 of the Ni–Ni pairs at 5.34 Å and 2/3 at 5.58 Å", "energy_meV_per_magnetic_atom": -0.2}, {"order": "parallel spins", "energy_meV_per_magnetic_atom": 0}]}, "ground_state": {"method": "r²SCAN+U", "program": "dft", "energy_above_hull_meV_per_atom": 19}, "notes_on_the_results": {"notes": ["By their coarse meshes of k-points, the list's energies can be several meV off.", "Spins are opposed in 2/3 of the Ni–Ni pairs at 5.34 Å and in 1/3 at 5.58 Å. The spins form alternating (101) layers, 4.4 Å apart.", "This is the lowest state found from five collinear starts. The list's distances and energies, per Ni, are from rougher runs with fewer k-points, on the structure relaxed from parallel spins. With the full k-points, and relaxed only where that promised a gain, this state lies 1.4 meV per Ni below parallel spins. Relaxing this order promised next to no gain, so its structure is the one to which the parallel start relaxed. The list leaves out the state without moments, which lies at +3129."]}}